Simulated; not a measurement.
{"series": "Mg in place of Ru at the interfaces of RuAl (CsCl type)", "what_changes": "the other material or the faces that meet", "about": "These values are gathered from the members' own records, and the series may have further members that aren't given here. A pair of members is compared in the methods that have both. The methods disagree on it if two put it in opposite orders, each by more than any stated margin, and it's otherwise too close to tell if one is within that margin. Signs are counted likewise. A percentage is null where the mean size is within the margin. Agreement between methods doesn't show that they're right.", "quantities": [{"quantity": "segregation energy, in eV: the guest's lowest form at the interface less its lowest in the bulk, so negative where it's bound", "methods_and_checks": ["r²SCAN relaxations, from a learned potential's search, with the other methods as single points on those structures, scaled to their own lattices. They're at 0 K, with one guest in a small periodic cell. A guest is kept to its named sort of site, in the bulk too, though it may prefer another. In our tests on 6 cases at interfaces, twice the area moved the lowest segregation energy by 0.04 eV on average (8% of the mean size, and at most 0.11 eV), and the change in the work of separation by 0.07 eV on average (8% of the mean size, and at most 0.18 eV). Harder searches on other potentials found a form over 0.05 eV lower, in the bulk or at the interface, in none of 20 random cases, and on the faces in 4 of 20. None of those tests had a compound wire or SiO2. Too few measurements could be compared to pass or fail our segregation energies at interfaces. Against the only one, a loosely measured enthalpy at Al's interface with Al₂O₃, r²SCAN bound the guest too weakly, by 57% of the measured size."], "members": [{"member": "coincidence interface of RuAl(110) with Ti-terminated TiN(111)", "r²SCAN": -0.01, "PBEsol": -0.12, "RPBE": -0.07}, {"member": "coincidence interface of RuAl(110) with O-terminated α-quartz SiO2(0001)", "note": "In r²SCAN, at the interface, the final single point has forces of up to 0.26 eV/Å, so the form may lie somewhat lower. In r²SCAN and RPBE, at the interface, the cell without the guest is magnetic, which may be an artefact. The clean interface already has Ru on sites of the crystal's Al (2.4 to 2.6 Å from the plane). Sites here are named by their atoms in the clean cell. So a guest or vacancy in such an atom's place is really on the other sublattice, and its binding includes that antisite's removal, while the other element in its place restores the crystal's order.", "r²SCAN": -3.18, "PBEsol": -3.31, "RPBE": -3.03}], "agreement": {"margin": 0.05, "all methods": {"on_each_member's_sign": {"agree": 1, "disagree": 0, "too_close_to_tell": 1}, "on_each_pair's_order": {"agree": 1, "disagree": 0}}, "PBEsol against r²SCAN": {"on_each_member's_sign": {"agree": 1, "disagree": 0, "too_close_to_tell": 1}, "on_each_pair's_order": {"agree": 1, "disagree": 0}, "mean_difference": -0.12, "mean_absolute_difference_as_percent_of_the_mean_size": 7.5, "mean_absolute_difference_in_changes_between_members_as_percent_of_their_mean_size": 0.6}, "RPBE against r²SCAN": {"on_each_member's_sign": {"agree": 1, "disagree": 0, "too_close_to_tell": 1}, "on_each_pair's_order": {"agree": 1, "disagree": 0}, "mean_difference": 0.045, "mean_absolute_difference_as_percent_of_the_mean_size": 6.6, "mean_absolute_difference_in_changes_between_members_as_percent_of_their_mean_size": 6.6}}}, {"quantity": "change in the ideal work of separation, in eV for each guest, when the interface is parted into two free faces, with the guest on the face of the wire", "methods_and_checks": ["r²SCAN relaxations, from a learned potential's search, with the other methods as single points on those structures, scaled to their own lattices. They're at 0 K, with one guest in a small periodic cell. A guest is kept to its named sort of site, in the bulk too, though it may prefer another. In our tests on 6 cases at interfaces, twice the area moved the lowest segregation energy by 0.04 eV on average (8% of the mean size, and at most 0.11 eV), and the change in the work of separation by 0.07 eV on average (8% of the mean size, and at most 0.18 eV). Harder searches on other potentials found a form over 0.05 eV lower, in the bulk or at the interface, in none of 20 random cases, and on the faces in 4 of 20. None of those tests had a compound wire or SiO2. This sort missed its lab check, of the sign of a guest's effect on adhesion. With the guest in the lowest form that counted on either face, r²SCAN (in some cases r²SCAN+rVV10) had the right sign in 12 of 13 cases where it lowers a measured adhesion, and in 6 of 11 where it raises one (3 of 11 before we found values on oxides' faces unsound, and stopped counting them). With the guest kept on the wire's face those were 9 of 13 and 9 of 11. Most of the measurements are loose, and a bare face can be far more reactive than a real one."], "members": [{"member": "coincidence interface of RuAl(110) with Ti-terminated TiN(111)", "note": "In r²SCAN, PBEsol and RPBE, on the faces, the cell without the guest is magnetic, and the guest can change its moments. The clean RuAl parts more easily within itself, so this isn't where the joint would break, and its own atoms may also gain by staying on the other face.", "r²SCAN": -1.52, "PBEsol": -1.57, "RPBE": -1.37}, {"member": "coincidence interface of RuAl(110) with O-terminated α-quartz SiO2(0001)", "note": "In r²SCAN, at the interface, the final single point has forces of up to 0.26 eV/Å, so the form may lie somewhat lower. In r²SCAN and RPBE, at the interface, the cell without the guest is magnetic, which may be an artefact. In r²SCAN and RPBE, on the faces, the cell without the guest is magnetic, which may be an artefact. The clean RuAl parts more easily within itself, so this isn't where the joint would break, and its own atoms may also gain by staying on the other face. So its faces are metastable, and the value of a guest that disturbs them is unsure by up to about 1.3 eV. The bare oxygen-rich face is far more reactive than a real one, and the lowest way of pairing its oxygens wasn't searched for. The clean interface already has Ru on sites of the crystal's Al (2.4 to 2.6 Å from the plane). Sites here are named by their atoms in the clean cell. So a guest or vacancy in such an atom's place is really on the other sublattice, and its binding includes that antisite's removal, while the other element in its place restores the crystal's order.", "r²SCAN": 1.63, "PBEsol": 1.92, "RPBE": 1.65}], "agreement": {"margin": 0.05, "all methods": {"on_each_member's_sign": {"agree": 2, "disagree": 0}, "on_each_pair's_order": {"agree": 1, "disagree": 0}}, "PBEsol against r²SCAN": {"on_each_member's_sign": {"agree": 2, "disagree": 0}, "on_each_pair's_order": {"agree": 1, "disagree": 0}, "mean_difference": 0.12, "mean_absolute_difference_as_percent_of_the_mean_size": 10.8, "mean_absolute_difference_in_changes_between_members_as_percent_of_their_mean_size": 10.8}, "RPBE against r²SCAN": {"on_each_member's_sign": {"agree": 2, "disagree": 0}, "on_each_pair's_order": {"agree": 1, "disagree": 0}, "mean_difference": 0.085, "mean_absolute_difference_as_percent_of_the_mean_size": 5.4, "mean_absolute_difference_in_changes_between_members_as_percent_of_their_mean_size": 4.1}}}]}